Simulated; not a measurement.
{"formula": "CaAtF", "space_group": "P4/nmm", "property": "spin–orbit splittings at the band edges", "method": {"name": "r²SCAN with spin–orbit coupling", "program": "dft", "known_error": "In our tests on 11 semiconductors with no atom heavier than tellurium, r²SCAN's split-off energies were typically 5% under the measured ones (in Carrier and Wei, arXiv:cond-mat/0403409), while its gaps are usually too narrow, and its spin splittings have had only one test against measurement (Sakano et al., arXiv:1205.3005)."}, "notes": ["The bands, and so the gap, were made self-consistent with spin–orbit coupling, with no atom moved.", "The crystal has an inversion, which with time reversal keeps every level twofold, so no band's spins are split.", "The remaining notes are on the crystal's structure and ground state.", "Nearly all the compounds of At from which the hull is built are copies of like elements' compounds, so a missing competing phase is likelier than usual.", "Spin–orbit coupling, left out unless a result names it, is strong in At. In our r²SCAN tests it raised four astatides' formation energies by 0.2 eV per At atom, lowered KAtF₄'s by as much, and narrowed the astatides' gaps by up to 0.9 eV.", "The gap in r²SCAN+rVV10 is typically 20 to 30% too narrow, by our tests.", "With spin–orbit coupling a gap in r²SCAN+rVV10 is usually too narrow, so it needn't be nearer the real one than the gap without."], "structure": {"origin_choice": 2, "cell": {"a": 4.047, "c": 9.273}, "sites": [["Ca", "2c", 0.25, 0.25, 0.1316], ["At", "2c", 0.25, 0.25, 0.6787], ["F", "2a", 0.75, 0.25, 0]], "relaxed_in": "r²SCAN+rVV10", "starting_structure": "a guess, made by putting other elements into another crystal's structure, with its cell estimated from like compounds, by learned potentials and a fit to DFT's volumes"}, "values": {"r²SCAN_gap_without_the_coupling_eV": 3.78, "r²SCAN_gap_with_the_coupling_eV": 3.07, "valence_top_at": "Γ", "conduction_bottom_at": "Γ", "valence_spin_splitting_meV": 0, "valence_spin_splitting_coefficient_α_eV_Å": 0, "conduction_spin_splitting_meV": 0, "conduction_spin_splitting_coefficient_α_eV_Å": 0}, "ground_state": {"method": "r²SCAN+rVV10", "program": "dft", "energy_above_hull_meV_per_atom": 0, "magnetic_order": "none"}, "notes_on_the_results": {"notes": ["Without the coupling, neither edge is a threefold level that lies clear of the other bands, so no split-off energy is given."]}, "run_times": {"this_property": ["r²SCAN single point, 2 runs (6 atoms): 8 s (64 k-points) and 15 s (256 k-points) on 4 vCPUs (Intel Xeon).", "r²SCAN single point with band energies, 2 runs (6 atoms, 64 k-points): 9 s (bands at 10 k-points) and 16 s (bands at 63 k-points) on 4 vCPUs (Intel Xeon).", "r²SCAN+SOC single point with band energies (6 atoms, 64 k-points, with a search for the band edges over many further k-points): 41 s on 16 vCPUs (Intel Xeon).", "Together these used 14 vCPU-minutes."]}}